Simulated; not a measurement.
{"material": "amorphous Ta₇₄Bi₁₄Ti₁₂ oxide", "nominal_atomic_percent": {"Bi": 4.24, "O": 69.7, "Ta": 22.42, "Ti": 3.64}, "how_its_cells_were_made": "The learned potential PET-MAD-S 1.6 cooled 6 melts of about 99 atoms (starting temperature 4000 to 4400 K) at 88 to 98 K/ps, with its pressure corrected to DFT's, to 45% of their starting temperature, and then to 300 K in a few ps. VASP, in r²SCAN+rVV10 without spin, then relaxed each glass's atoms and volume at 0 K. Springs kept the hot anions from pairing. So fast a quench leaves more disorder than a real glass has, and the composition may really crystallise or unmix.", "cell": "Number 1 of 6. One cell's values scatter about the glass's.", "atoms_in_the_cell": {"Bi": 4, "O": 69, "Ta": 22, "Ti": 4}, "structure": {"method": "A learned potential's quench, last relaxed in r²SCAN+rVV10 by our DFT code.", "cubic_cell_side_angstrom": 10.972, "positions_angstrom": {"Bi": [[10.06, 4.46, 6.04], [9.69, 1.42, 10.91], [6.71, 1.73, 6.85], [6.85, 9.1, 10.63]], "O": [[0.91, 5.89, 1.43], [10.29, 6.54, 10.0], [1.17, 3.8, 5.58], [2.14, 7.41, 10.34], [5.51, 3.4, 7.77], [3.98, 6.76, 0.75], [2.46, 0.84, 0.61], [3.15, 5.52, 5.87], [8.26, 1.88, 2.04], [2.05, 2.46, 8.13], [4.92, 0.78, 7.37], [1.26, 2.85, 10.6], [9.5, 10.75, 3.29], [2.97, 6.34, 3.05], [9.47, 4.54, 1.12], [0.07, 8.87, 3.76], [10.72, 2.71, 7.34], [7.6, 8.45, 3.98], [3.06, 10.72, 9.06], [6.5, 10.1, 8.61], [2.91, 9.08, 1.92], [0.41, 8.85, 9.25], [9.56, 6.86, 2.65], [0.49, 0.75, 9.56], [3.62, 3.68, 3.93], [0.09, 5.33, 7.73], [4.91, 1.85, 2.22], [10.82, 2.02, 1.78], [6.91, 7.98, 6.66], [10.41, 10.64, 0.8], [0.05, 7.73, 7.08], [2.46, 1.39, 2.9], [6.9, 6.01, 3.37], [8.27, 8.28, 9.02], [4.75, 6.46, 7.76], [6.87, 5.24, 6.26], [1.91, 7.88, 5.37], [4.66, 8.45, 9.5], [6.42, 2.73, 0.26], [4.24, 9.13, 6.61], [1.15, 3.94, 2.89], [0.55, 8.35, 1.17], [6.81, 10.96, 3.07], [9.28, 10.71, 8.19], [8.4, 1.4, 4.84], [2.93, 1.66, 5.61], [0.16, 1.56, 4.68], [5.36, 4.81, 1.8], [7.56, 0.17, 0.07], [1.87, 5.22, 9.31], [8.45, 8.84, 1.39], [0.97, 10.97, 6.89], [3.13, 3.75, 1.13], [5.94, 7.85, 1.92], [9.96, 3.8, 9.68], [2.57, 7.39, 7.95], [4.01, 2.37, 10.06], [9.04, 6.66, 5.35], [0.35, 5.95, 4.42], [5.75, 2.13, 5.05], [4.19, 10.84, 3.75], [7.08, 10.56, 6.11], [9.63, 3.8, 3.71], [7.75, 6.4, 0.51], [5.03, 7.05, 4.7], [9.29, 9.23, 5.84], [4.98, 5.15, 9.9], [7.67, 5.14, 9.0], [5.16, 10.65, 0.89]], "Ta": [[8.98, 5.36, 10.38], [0.77, 3.76, 8.89], [1.73, 2.55, 1.57], [6.59, 1.12, 1.45], [4.96, 6.41, 2.62], [10.18, 9.3, 2.0], [6.04, 5.09, 8.01], [2.17, 7.32, 1.29], [3.47, 7.39, 6.16], [7.08, 6.84, 5.21], [8.07, 9.34, 7.53], [2.25, 4.84, 4.37], [3.59, 10.81, 1.94], [0.8, 7.04, 8.73], [7.93, 10.31, 4.41], [10.7, 7.8, 5.23], [4.82, 3.73, 0.23], [1.16, 1.76, 6.27], [10.5, 5.2, 2.54], [4.17, 1.79, 4.18], [4.59, 10.11, 8.13], [9.61, 1.87, 3.51]], "Ti": [[7.75, 7.22, 2.14], [2.52, 1.39, 9.71], [0.1, 10.41, 8.43], [3.84, 6.87, 9.57]]}}, "density": {"method": "The volume that VASP's r²SCAN+rVV10 gave after the learned potential's quench.", "known_error": "It was 4% from the measured density (root mean square) in 45 oxide glasses and dense films.", "g_per_cm3": 7.68}, "thermal_conductivity": {"method": "Calculated by the harmonic theory of Allen and Feldman, in r²SCAN+rVV10 without spin, by our plane-wave PAW DFT code. That relaxed the cell's atoms again at its volume, to 0.003 eV/Å, and found its force constants by perturbation theory, at 500 eV and Γ. They were interpolated to 4×4×4 wavevectors, with the long-ranged forces of the Born charges. A mode's diffusivity sums its couplings to the others by the heat flux, and we gave that sum's delta function a Gaussian's standard deviation of 1.1 meV, which is four spacings of the lower half of the modes. The modes have Bose–Einstein statistics, and the structure is frozen at every temperature. Anharmonicity, the long free paths of sound waves, any electrons' heat and a film's interfaces are left out.", "known_error": "It usually reads low, and it failed its check on films. For about 55 bulk oxide glasses at room temperature, it gave a median 0.8 of the measured value, and 0.65 to 1.1 for eight in ten. About a quarter of those were measured as diffusivities, which we multiplied by our own heat capacities. For 19 oxide and nitride films the median was 0.8 too, but that range was 0.5 to 1.6, and it predicted the changes between one laboratory's films no better than assuming none. In–Zn and In–Ga–Zn oxides read 0.45 to 0.75, and no oxide of Hf or Zr could be checked. Other temperatures are nearly unchecked, and the cold values can be much lower still, as Si₃N₄'s was at 100 K.", "at_300_k_w_per_m_k": 0.733, "along_x_y_and_z_at_300_k_w_per_m_k": [0.754, 0.704, 0.74], "by_temperature_w_per_m_k": {"100 K": 0.363, "150 K": 0.501, "200 K": 0.602, "250 K": 0.677, "300 K": 0.733, "400 K": 0.805, "500 K": 0.847, "600 K": 0.873}}, "dielectric_response": {"method": "Perturbation theory in r²SCAN+rVV10 by our DFT code, on a shifted 2×2×2 mesh, with the ions' part from the harmonic modes at Γ. One soft mode can dominate that part in a cell.", "known_error": "These weren't themselves checked against measurements. In 356 oxide cells both constants were a median 2% above those of a method in VASP, whose static constant erred by about 25% against measured oxides. That one was 1.6 to 1.8 times too high for five of nine films with much La or Zr, and only 0.4 to 0.6 of the four highest measured constants, those of Nb₂O₅, SrTa₂O₆, LaLuO₃ and a bismuth borate.", "electronic_dielectric_constant": 4.77, "static_dielectric_constant": 28.0, "mean_born_charges_e": {"Bi": 4.66, "O": -2.62, "Ta": 6.43, "Ti": 5.13}}, "run_times": ["r²SCAN+rVV10 relaxation, perturbation theory with a field and Allen–Feldman sums in our DFT code (99 atoms): 646 s on 16 vCPUs (AMD EPYC)."]}